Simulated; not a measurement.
{"formula": "Y2ZrAg", "space_group": "P4/mmm", "property": "magnetic ground state among collinear orders", "method": {"name": "r²SCAN", "program": "dft", "known_error": "On metals with no moment on V to Ni or in an f shell in our tests, it told rightly whether a magnet has a net moment or is an antiferromagnet in 4 of 7, gave moments to 7 of 18 that have no magnetic order, and made weak magnets' moments several times too large. Its competing phases and elements may have used any of our builds. Put on one zero, their energies agreed within 0.13 meV per atom in nine of ten, but about one magnetic run in fifty ended in another state."}, "notes": ["The moments are spins alone, and a site's is that within a sphere whose radius is about 0.4 of its atom's shortest bond."], "caution": "Some of these results are doubtful; see the notes after them.", "structure": {"cell": {"a": 3.455, "c": 8.599}, "sites": [["Y", "2g", 0, 0, 0.2687], ["Zr", "1c", 0.5, 0.5, 0], ["Ag", "1d", 0.5, 0.5, 0.5]], "relaxed_in": "r²SCAN", "starting_structure": "a calculated one from the Alexandria database"}, "values": {"magnetic_order": "antiferromagnetic", "kind_of_order_is_decided_in_this_method": true, "net_moment_μB_per_formula_unit": 0.0, "site_moments_μB": {"Zr": [0.43, -0.43]}, "list_of_orders": [{"order": "the ground state's order (spins opposed in all of the Zr–Zr pairs at 3.45 Å and none at 8.60 Å)", "energy_meV_per_magnetic_atom": -10.4}, {"order": "spins opposed in all of the Zr–Zr pairs at 3.45 Å and all at 8.60 Å", "energy_meV_per_magnetic_atom": -5.0}, {"order": "no moments", "energy_meV_per_magnetic_atom": 0}]}, "ground_state": {"method": "r²SCAN", "program": "dft", "energy_above_hull_meV_per_atom": 82}, "notes_on_the_results": {"notes": ["By their coarse meshes of k-points, the list's energies can be several meV off.", "Spins are opposed in all of the Zr–Zr pairs at 3.45 Å and in none at 4.89 Å. The spins form alternating (110) layers, 2.4 Å apart. DFT often gives a metal weak moments that the real one lacks, so this one's may not be real.", "This is the lowest state found from 11 collinear starts. The list's distances and energies, per Zr, are from rougher runs with fewer k-points, on the structure relaxed from parallel spins. With the full k-points, and relaxed only where that promised a gain, this state lies 6.8 meV per Zr below the state without moments. Relaxing this order promised next to no gain, so its structure is the one to which the parallel start relaxed."]}}